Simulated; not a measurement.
{"formula": "LaCoZn3", "space_group": "P2_1/m", "property": "magnetic ground state among collinear orders", "method": {"name": "r²SCAN", "program": "dft", "known_error": "On metals of V to Ni other than oxides and halides in our tests, it told rightly whether a magnet has a net moment or is an antiferromagnet in 82 of 96, made strong magnets' net moments 14% too large on average, and gave moments to 13 of 22 that have no magnetic order. Its competing phases and elements may have used any of our builds. Put on one zero, their energies agreed within 0.13 meV per atom in nine of ten, but about one magnetic run in fifty ended in another state."}, "notes": ["The moments are spins alone, and a site's is that within a sphere whose radius is about 0.4 of its atom's shortest bond.", "Moments that are too large can reverse the polarisation's sign, as they do in iron.", "r²SCAN puts the magnetic metals Cr, Fe and Co too low in energy beside many of their compounds, so one that has been made can seem unstable, most of all where that element is among its competing phases.", "In our tests r²SCAN made most magnetic metals' net moments too large, a few by over half. A weak moment can be several times too large, and even a large one may not be real."], "caution": "Some of these results are doubtful; see the notes after them.", "values": {"magnetic_order": "ferromagnetic", "kind_of_order_is_decided_in_this_method": true, "net_moment_μB_per_formula_unit": 1.57, "magnetisation_T": 0.2, "site_moments_μB": {"La": -0.05, "Co": 1.73}, "spin_polarisation_at_fermi_level_percent": -11, "list_of_orders": [{"order": "parallel spins", "energy_meV_per_magnetic_atom": 0}, {"order": "spins opposed in half of the Co–Co pairs at 3.64 Å, half at 4.66 Å and none at 5.89 Å", "energy_meV_per_magnetic_atom": 16.6}, {"order": "spins opposed in none of the Co–Co pairs at 3.64 Å, all at 4.66 Å and all at 5.89 Å", "energy_meV_per_magnetic_atom": 20}, {"order": "spins opposed in none of the Co–Co pairs at 3.64 Å, none at 4.66 Å and all at 5.89 Å", "energy_meV_per_magnetic_atom": 22}, {"order": "spins opposed in all of the Co–Co pairs at 3.64 Å, none at 4.66 Å and none at 5.89 Å", "energy_meV_per_magnetic_atom": 24}]}, "structure": {"cell": {"a": 5.232, "b": 6.207, "c": 5.893, "beta": 103.77}, "sites": [["La", "2e", 0.2397, 0.25, 0.2418], ["Co", "2e", 0.6594, 0.25, 0.9494], ["Zn", "2e", 0.8208, 0.25, 0.5916], ["Zn", "4f", 0.2603, 0.0388, 0.746]], "relaxed_in": "r²SCAN", "starting_structure": "a calculated one from the Alexandria database"}, "ground_state": {"method": "r²SCAN", "program": "dft", "energy_above_hull_meV_per_atom": 133}, "notes_on_the_results": {"notes": ["By their coarse meshes of k-points, the list's energies can be several meV off.", "The polarisation is averaged over about 0.1 eV, and is negative since it favours the minority spin.", "The crystal's relaxation began in space group Cmcm with 10 atoms in the primitive cell, and didn't keep that symmetry.", "This is the lowest state found from 29 collinear starts. The list's distances and energies, per Co, are from rougher runs with fewer k-points, on one structure close to the final one. The list leaves out further states, from +24 up.", "Parallel spins gain 97 meV per Co by a distortion that changes the crystal's symmetry, to which an opposed order led."]}}